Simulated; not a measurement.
{"formula": "NaMg2RhH8", "space_group": "P-3m1", "property": "band gap", "method": {"name": "HSE06, without phonons or spin–orbit coupling, but for the values that name the coupling", "program": "dft", "known_error": "In our tests on 13 compounds of Ru, Rh or Os without moments, to which it gave under 2.3 eV, HSE06's gap was always wider than the measured one, by 0.35 eV on average."}, "notes": ["If this gap lies between the filled and the empty d levels of Rh, excitations within that shell can absorb light far below it.", "HSE06's band edges were sought on its k-mesh, at points where the ground state's bands lie at or near their edges, and where its own levels pointed to a narrower gap. So a place that symmetry doesn't fix is usually taken from those bands, and is only rough.", "Coordinates of k are in the reciprocal axes of the conventional cell."], "values": {"band_gap_eV": 2.76, "gap_type": "indirect", "valence_top_at": "Γ", "conduction_bottom_at": "M", "least_direct_gap_eV": 3.72, "least_direct_gap_at": "near k = (0.42, 0, 0.13)", "band_gap_with_spin_orbit_eV": 2.77}, "structure": {"cell": {"a": 4.555, "c": 6.915}, "sites": [["Na", "1a", 0, 0, 0], ["Mg", "2d", "1/3", "2/3", 0.3492], ["Rh", "1b", 0, 0, 0.5], ["H", "2d", "1/3", "2/3", 0.0921], ["H", "6i", 0.1668, 0.8332, 0.6404]], "relaxed_in": "r²SCAN", "starting_structure": "a calculated one from the Alexandria database"}, "ground_state": {"method": "r²SCAN", "program": "dft", "energy_above_hull_meV_per_atom": 36, "band_gap_eV": 2.0, "magnetic_order": "none"}, "notes_on_the_results": {"notes": ["The gap with spin–orbit coupling is HSE06's, plus the 0.01 eV that the coupling adds to the gap in r²SCAN on this structure."]}, "run_times": {"this_property": ["HSE06 single point with band energies (12 atoms, 100 k-points, bands at 3 k-points): 18 s on 16 vCPUs (Intel Xeon).", "r²SCAN+SOC single point with band energies (12 atoms, 100 k-points, with a search for the band edges over many further k-points): 6 s on 16 vCPUs (Intel Xeon).", "Together these used 6.4 vCPU-minutes.", "Of these, the runs added for a study of the band edges with spin–orbit coupling (methods run: r²SCAN+SOC) used 96 vCPU-seconds.", "A calculation may also rest on runs that weren't added for it."]}}